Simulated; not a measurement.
{"formula": "PdPtZnAl", "space_group": "F-43m", "property": "optical response and colour of a metal", "method": {"name": "r²SCAN", "program": "dft", "known_error": "In our tests on 21 metals, its reflectance near 633 nm missed the measured one by 4 percentage points in the median, but by 19 to 28 in copper, TiN and AuAl₂, and in an earlier test by 38 in VN."}, "notes": ["The spectrum is that of independent particles, without local fields or spin–orbit coupling. The free electrons' damping isn't calculated, but taken as 0.1 eV. The transitions between bands are smeared by 0.1 eV, and their lifetimes, which would smooth peaks and dips, are left out.", "A reflectance is a flat surface's at normal incidence, and the colour is that of its mirror reflection in daylight. They and ε are means over polarisations. The film is free-standing and has that mean ε, and the sunlight is AM1.5G. The sphere is far smaller than the wavelength, and a value for a range is a mean over photon energy.", "The lowest plasmon is taken as the first energy at which ε₁ rises through zero with an ε₂ under 2, or under 5 if that zero is sharp. The strongest peak of energy loss can lie far higher. Over 8 eV ε₁ often grazes zero, so the plasmon can be many eV wide, and another zero could have counted. Its energy hasn't been tested against measurement."], "values": {"unscreened_plasma_energy_of_free_electrons_eV": 8.16, "lowest_plasmon_eV": 19.32, "interband_onset_eV": null, "reflectance_percent": {"450 nm": 37, "550 nm": 59, "633 nm": 74, "650 nm": 77}, "permittivity_at_633_nm": {"ε1": -8.9, "ε2": 5.2}, "interband_ε2": {"0.5 eV": 41, "0.75 eV": 12, "1 eV": 4.5, "1.25 eV": 2.6, "1.5 eV": 2.4, "2 eV": 4.4, "3 eV": 5.2, "5 eV": 5.5}, "plasmonic_quality_−ε1/ε2_at_633_nm": 1.7, "colour_CIELAB": {"L*": 82, "a*": 4, "b*": 23, "C*": 24}, "sunlight_absorbed_by_an_opaque_piece_percent": 25, "daylight_through_a_10_nm_film_percent": 54, "absorption_of_a_small_sphere_in_water_um2_per_um3": {"400 to 700 nm": 37, "700 to 1350 nm": 1.8}, "mean_interband_ε2_from_800_to_2500_nm": 9.3}, "structure": {"cell": {"a": 6.093}, "sites": [["Pd", "4a", 0, 0, 0], ["Pt", "4b", 0.5, 0.5, 0.5], ["Zn", "4c", 0.25, 0.25, 0.25], ["Al", "4d", 0.75, 0.75, 0.75]], "relaxed_in": "r²SCAN", "starting_structure": "a calculated one from the Alexandria database"}, "ground_state": {"method": "r²SCAN", "program": "dft", "energy_above_hull_meV_per_atom": 43, "magnetic_order": "none"}, "notes_on_the_results": {"notes": ["The mean ε₁ first rises through zero at 2.90 eV, but with an ε₂ of 5.2 that is too damped to count as a plasmon. The lowest zero that is sharp, or has little loss, is the plasmon at 19.32 eV.", "Up to 8 eV, the mean ε₂ of the transitions between bands has local peaks of 9.2 at 3.9 eV and 7.0 at 5.5 eV. It is already over 1 at 0.3 eV, the lowest energy that is looked at, so no onset is given. A clear window, in which it stays under 1 just above the plasmon, is looked for only where the plasmon lies under 5 eV.", "Between 0.5 and 5 eV, a small sphere of it in water absorbs with its most prominent peak at 2.48 eV, where its cross-section for each volume is 48 μm² per μm³ and ε is −2.9 + 5.4i. The sphere's plasmon needs ε₁ near −3.5 and a small ε₂."]}, "run_times": {"this_property": ["r²SCAN single point with independent-particle optics (4 atoms, 1,024 k-points, 56 bands, k·p interpolation between the k-points): 28 s on 4 vCPUs (AMD EPYC)."]}}